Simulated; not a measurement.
{"formula": "CaPuTe2", "space_group": "P-3m1", "property": "orbital make-up of the electronic states", "method": {"name": "r²SCAN+rVV10, with Löwdin's projections of the states", "program": "our DFT code", "known_error": "In our tests on 61 crystals, our DFT code and VASP agreed within 0.05 eV on a centre and 1 point on a share nine times in ten, but another choice of orbitals often changes a share by 10 to 60% of itself, and typically moves a centre by 0.1 eV, or by 0.3 for an early metal's d and 0.7 for a metal's p."}, "notes": ["Our DFT code projects the states on free atoms' orbitals, made orthogonal by Löwdin's method, and our own script averages over energy, so counts and shares are approximate.", "A shell's centre is the mean energy of the middle 80% of its filled states, over all its element's atoms, and its marks are the means around their 10% and 90% points. Its count includes its share of the bonds, so a formally empty shell has one too.", "Energies are from the Fermi level, and states are counted down to −12 eV, or −17 for Pu 6d, Te 5s and Te 5p. A shell may have gaps between its marks, so its centre is a mean and needn't be a level. Weight in a distant band can pull a mark far out, and the centre too.", "In reality the 5f states of Pu are much changed by spin–orbit coupling and by correlation, which are left out, so their figures are only a rough guide.", "Densities of states are of both spins, and are converged to about 5%, except beside narrow peaks and in dips. Those at the Fermi level are averaged over about 0.1 eV, so beside a steep edge they take in its tail.", "The rest of the states lies in shells that aren't named, such as most elements' outer s, or in no orbital, as between the atoms. Most metals' empty p shells aren't projected on, so their neighbours' counts and shares take in part of that weight.", "The empty d shell of Ca is projected on for the shares, and not for the counts.", "The d shells of Ca and Pu are wide enough to take in part of the neighbours' states, so their weight in the filled states and at the Fermi level can be too high.", "These states are calculated without spin–orbit coupling, which would split Te 5p.", "The remaining notes are on the crystal's structure and ground state.", "A partly filled 5f shell has several states in r²SCAN, and a calculation can end in one that is up to 0.1 eV per atom above the lowest, with another gap and another ranking of the magnetic orders. In our tests, r²SCAN's volumes for metals with moments on plutonium ran from 6% too small to 10% too large.", "The ground state's moments on plutonium are the spins alone, without the orbital moments that spin–orbit coupling brings. The real moments on plutonium, and their order, may be quite different, and in many such metals they vanish.", "DFT can miss strong correlation in the 5f bands of plutonium, so the real states at the Fermi level may be quite different.", "r²SCAN+rVV10 can give a metal moments that are too large, or that the real one lacks, and can choose the wrong order."], "caution": "The crystal's structure or ground state is in some doubt; see the notes after the results.", "structure": {"cell": {"a": 4.463, "c": 22.053}, "sites": [["Ca", "1a", 0, 0, 0], ["Ca", "2d", "1/3", "2/3", 0.1662], ["Pu", "1b", 0, 0, 0.5], ["Pu", "2d", "1/3", "2/3", 0.6653], ["Te", "2c", 0, 0, 0.2494], ["Te", "2d", "1/3", "2/3", 0.4172], ["Te", "2d", "1/3", "2/3", 0.9166]], "relaxed_in": "r²SCAN+rVV10", "starting_structure": "a calculated one from the Alexandria database"}, "values": {"filled_shells": {"Pu 6d": {"electrons_per_atom": 2.1, "centre_eV": null, "lower_mark_eV": null, "upper_mark_eV": -0.6}, "Pu 5f": {"electrons_per_atom": 5.7, "centre_eV": -0.74, "lower_mark_eV": -1.4, "upper_mark_eV": -0.2}, "Te 5s": {"electrons_per_atom": 1.6, "centre_eV": -11.91, "lower_mark_eV": -12.3, "upper_mark_eV": -11.6}, "Te 5p": {"electrons_per_atom": 4.8, "centre_eV": -3.54, "lower_mark_eV": -4.7, "upper_mark_eV": -2.7}}, "states_at_the_fermi_level_per_eV_per_atom": 0.32, "mean_states_per_eV_per_atom_in_ranges_from_the_fermi_level": {"−1.5 to 0 eV": 1.0, "−0.3 to 0 eV": 0.85, "0 to 0.3 eV": 0.28, "0 to 1.5 eV": 0.53}, "shares_at_the_fermi_level_percent": {"Pu 5f": 67, "Pu 6d": 22, "Te 5p": 6, "Ca 3d": 3, "the rest": 1}, "states_at_the_fermi_level_per_eV_per_atom_of_its_element": {"Ca 3d": 0.042, "Pu 6d": 0.28, "Pu 5f": 0.86, "Te 5s": 0.001, "Te 5p": 0.036}}, "ground_state": {"method": "r²SCAN+rVV10", "program": "our DFT code", "energy_above_hull_meV_per_atom": 0, "magnetic_order": "ferromagnetic", "kind_of_order_is_decided_in_this_method": false}, "notes_on_the_results": {"notes": ["Part of Pu 6d lies far down, among the s bands, which pull its lower mark down to −11.9 eV, and can pull its centre too, which comes out at −4.22 eV, so neither is given as a value.", "Within 1.5 eV of the Fermi level the density of states, per eV and atom and averaged over about 0.1 eV, is highest (1.85) at −0.35 eV. It stays above half of that from −0.53 to −0.18 eV. Unaveraged, it is under 0.002, as in a gap or a very light band, from about −1.82 to −1.32 eV.", "The remaining notes are on the crystal's structure and ground state.", "The magnetic order is undecided, since the lowest states are too close to rank with confidence.", "Spin–orbit coupling takes the ground state's density of states at the Fermi level from 0.32 to 0.45 per eV per atom."]}, "run_times": {"this_property": ["Our DFT code, r²SCAN+rVV10 single point with density of states, 2 runs (12 atoms, 243 k-points, 867-point k-mesh for the density of states, spin-polarised): 2.8 to 3.9 min each on 16 vCPUs (Intel Xeon).", "Of these, the runs added for the analysis of the shells (methods run: r²SCAN+rVV10) used 63 vCPU-minutes.", "Of these, the runs added for the analysis of the Fermi level (methods run: r²SCAN+rVV10) used 45 vCPU-minutes.", "A calculation may also rest on runs that weren't added for it."]}}